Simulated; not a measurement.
{"fragment": "Ni(dmap)2", "formula": "NiC10H24N2O2", "covered_by": "Si*, 4 in the cell, or 2.6 a nm²", "abbreviations": {"dmap": "1-dimethylamino-2-propoxide, C5H12NO"}, "face": "NiSi(111)", "about": "Part of a network of reactions for the thermal atomic layer deposition of NiSi on itself. The slab was cut from the crystal at rev-vdW-DF2's lattice (a = 5.156, b = 3.364, c = 5.600 Å), and is 8.2 Å thick, with its lowest 57% of atoms held and Ni and Si outermost. In rev-vdW-DF2 it had the lowest surface energy, by only 1 to 3%, of 39 endings of 9 low-index faces that aren't polar, each in its smallest cell, at chemical potentials midway between those of the film's equilibria with its two neighbouring solids. In rev-vdW-DF2's tests of this slab with Cl, CO and an adatom, a finer k-mesh than the energies' moved an energy of adsorption by up to 0.01 eV (0.8%), a wider cell (where the site was the same) by 0.009 eV (0.7%), and more held layers by 0.03 eV (2.3%), where the percentages are of those energies' mean size.", "method": "Plane-wave PAW DFT in our DFT code. rev-vdW-DF2 made the structures and vibrations, from starts that learned potentials proposed, and r²SCAN+rVV10, optB88-vdW and RPBE are single points on those structures. optB88-vdW is close kin to rev-vdW-DF2, so their agreement shows little. RPBE has no dispersion, so it binds large fragments too weakly, to the slab and to each other. A star marks what is adsorbed. Energies are electronic, with no zero-point energy unless they say so. PET-MAD ran with D3 dispersion. The slab is Ni56Si64, with its lowest 68 atoms held, in a cell of 1.54 nm² by 30 Å, with a dipole correction. Its k-mesh is 2×2 shifted for structures and 3×3 shifted for energies, which are extrapolated from a Gaussian smearing of 0.2 eV. Each energy had a search for lower electronic states. rev-vdW-DF2's also tested for a magnet, and the other methods have spin only where it found one. In a bond or a structure the slab's atoms are marked (s) and the layer's (l), and z is from the slab's highest atom under the layer alone. Atoms count as bonded within 1.22 times the sum of their covalent radii plus 0.1 Å, and hollows of different stacking aren't told apart. Wavenumbers are with the slab held still, so by the reduced mass the stretch of a bond to one of its atoms is too low, by up to about half where that atom is much the lighter. The layer is held still too, so the stretch of a heavy atom's bond to one of its light atoms can be several times too low. The layer serves as the surface. Its atoms stay near their places in the lowest arrangement found in which all touch the slab, and none of the slab's moves by over about 1.8 Å. Each energy is taken against that layer alone. Whatever the equation names is added to the whole layer. Whether such a layer would form, or last at a process's temperature, isn't tested here.", "the_layer_alone_in_rev-vdW-DF2": {"copies_by_their_bonds": {"Si to 2 Ni and 3 Si": 4}}, "known_errors": ["Against 9 binding energies of H, O and small molecules on Ru, Rh and Ir, derived from measurements, the mean absolute error was 0.33 eV (29% of the mean size) in rev-vdW-DF2, 0.49 (43%) in r²SCAN+rVV10, 0.33 (29%) in optB88-vdW and 0.29 (25%) in RPBE. In rev-vdW-DF2, all of them were too strong. RPBE's error is mostly that of NH₃ and two alkanes, which it binds too weakly or not at all. In rev-vdW-DF2, 7 differences between them of over 0.2 eV (0.61 on average) were 25% off, and 100% had the right sign. So rev-vdW-DF2 missed our pass mark (0.2 eV and 25%, with differences under 50% off and 85% right in sign). Trends between faces are barely tested. No measured case had a halogen, a precursor or a large ligand, or was on Mo or a compound.", "In all 26 whole reactions that were checked against tabulated enthalpies (of metal halides, carbonyls and RuO₄), all four methods put the way from the gaseous precursor to the film too far uphill, by a mean 1.6 to 1.9 eV a molecule (47% to 57% of the mean size). Their spread doesn't show this error, and how it's shared among the steps is unknown.", "That check is of clean faces. Among spectators only two values were checked, water's binding among O on Ru and CO's barrier to burning among O on Rh (with 0.44 of a layer, against the measured 0.5), and the mean absolute error was 0.18 eV (20% of the mean size) in rev-vdW-DF2, 0.33 (37%) in r²SCAN+rVV10, 0.18 (21%) in optB88-vdW and 0.27 (30%) in RPBE. These are too few for a pass.", "A lower arrangement may exist. A fragment that is no step's reactant has seldom had such a start.", "Of 161 random states and tops on covered faces, a search twice as long from another seed found one lower by over 0.1 eV for 29 (18%), by 1.12 eV at most, and only a higher one for 25. It found one for 1 of the 2 that had none.", "In 14 random cases with no spin in the narrower cells, VASP's r²SCAN+rVV10 gave the saddles' heights over their two ends within 0.008 eV of this program's on average (1.0% of their mean size), and 0.04 eV at worst."], "search": "The learned potential PET-MAD relaxed 112 starts, and then 96 changes to the lowest. The starts brought the free molecule down onto the layer, so a lower form may lie behind a barrier. Another learned potential relaxed the lowest again, with more starts. DFT relaxed 4 of the proposed structures.", "reaction": "Ni(dmap)2(g) → Ni(dmap)2*", "its_energy_eV": {"covered": {"rev-vdW-DF2": -1.84, "r²SCAN+rVV10": -2.05, "optB88-vdW": -2.04, "RPBE": -0.3, "range": "1.75 eV, 112% of their mean size (0.21 eV without RPBE)", "signs": "agree"}, "clean": {"rev-vdW-DF2": -4.71, "r²SCAN+rVV10": -5.07, "optB88-vdW": -4.87, "RPBE": -2.73}}, "rise_from_the_clean_face_eV": {"rev-vdW-DF2": 2.87, "r²SCAN+rVV10": 3.02, "optB88-vdW": 2.83, "RPBE": 2.42, "range": "0.60 eV, 22% of their mean size (0.19 eV without RPBE)", "signs": "agree"}, "in_rev-vdW-DF2": {"bonded": "O to 1 Si", "bonded_on_the_clean_face": "Ni to 2 Ni and 3 Si; O to 1 Si (×2)", "bonds_to_the_slab_Å": {"O8–Si(l)": [1.78]}, "own_bonds_Å": {"C2–C6": 1.52, "Ni1–O8": 1.96, "C6–O8": 1.47, "C6–C9": 1.52, "Ni1–N12": 1.97, "C9–N12": 1.5, "N12–C13": 1.49, "N12–C17": 1.49, "C21–C25": 1.52, "Ni1–O27": 1.81, "C25–O27": 1.41, "C25–C28": 1.52, "Ni1–N31": 1.94, "C28–N31": 1.5, "N31–C32": 1.49, "N31–C36": 1.48}, "bader_charge_e": -0.1, "bader_charges_e": {"Ni1": 0.86, "C2": 0.02, "C6": 0.41, "O8": -1.26, "C9": 0.27, "N12": -0.9, "C13": 0.29, "C17": 0.28, "C21": 0.03, "C25": 0.55, "O27": -1.0, "C28": 0.28, "N31": -0.92, "C32": 0.27, "C36": 0.29}, "work_function_eV": {"the_layer_alone": 4.86, "with_it": 3.43}, "structure_Å": "Ni1 0.00 0.00 3.88; C2 0.36 3.16 3.73; H3 0.06 2.60 4.63; H4 1.08 3.94 4.01; H5 -0.53 3.66 3.32; C6 0.96 2.25 2.68; H7 1.16 2.85 1.77; O8 -0.01 1.20 2.34; C9 2.23 1.50 3.04; H10 2.64 1.06 2.11; H11 3.00 2.16 3.45; N12 1.93 0.38 3.99; C13 2.33 0.76 5.37; H14 3.42 0.91 5.40; H15 2.03 -0.04 6.05; H16 1.83 1.69 5.65; C17 2.66 -0.85 3.59; H18 2.37 -1.15 2.58; H19 2.41 -1.65 4.30; H20 3.75 -0.66 3.60; C21 -0.94 -1.65 7.39; H22 -1.85 -2.09 7.82; H23 -0.80 -0.65 7.82; H24 -0.09 -2.28 7.68; C25 -1.03 -1.57 5.88; H26 -1.20 -2.60 5.49; O27 0.18 -1.04 5.35; C28 -2.14 -0.66 5.41; H29 -2.08 0.30 5.95; H30 -3.16 -1.08 5.54; N31 -1.91 -0.36 3.96; C32 -2.22 -1.55 3.14; H33 -2.05 -1.31 2.08; H34 -3.28 -1.83 3.26; H35 -1.58 -2.39 3.41; C36 -2.78 0.77 3.54; H37 -3.84 0.50 3.72; H38 -2.52 1.66 4.12; H39 -2.64 0.98 2.47; Si(l) -0.27 0.73 0.64"}, "notes": ["Ni(dmap)2* is bound differently on the clean face (Ni to 2 Ni and 3 Si; O to 1 Si (×2)), so the two faces' values are of unlike states."], "notes_on_the_results": {"doubts": ["In rev-vdW-DF2 1 of 6 starts of Ni(dmap)2* on the clean face didn't stay as they were. The lowest of those became Ni(dmap)* + dmap*, 0.53 eV above the given state, which may be short-lived."]}, "run_times": ["a search for a fragment's layers with the learned potential PET-MAD (148 atoms): 4,664 s on 16 vCPUs (AMD EPYC).", "anneals by molecular dynamics, and relaxations with a learned potential, and not DFT (124 atoms): 151 s on one shared H100.", "relaxations with a learned potential, and not DFT, 2 runs (124 to 163 atoms): 2 to 44 s each on one shared H100.", "rev-vdW-DF2 relaxation of a slab in our DFT code, 6 runs (124 to 163 atoms): 128 to 1,590 s each on 16 vCPUs (AMD EPYC, Intel Xeon).", "rev-vdW-DF2 single point on a slab in our DFT code, with a search for lower electronic states, 3 runs (124 atoms): 108 to 1,110 s each on 16 vCPUs (AMD EPYC, Intel Xeon).", "a search for a fragment's poses with the learned potential PET-MAD (163 atoms): 1,815 s on 16 vCPUs (Intel Xeon).", "r²SCAN+rVV10 single point on a slab in our DFT code, with a search for lower electronic states, 2 runs (124 to 163 atoms): 530 to 975 s each on 16 vCPUs (Intel Xeon).", "optB88-vdW single point on a slab in our DFT code, with a search for lower electronic states, 2 runs (124 to 163 atoms): 107 to 136 s each on 16 vCPUs (AMD EPYC).", "RPBE single point on a slab in our DFT code, with a search for lower electronic states, 2 runs (124 to 163 atoms): 50 to 127 s each on 16 vCPUs (AMD EPYC, Intel Xeon).", "a run of our DFT code that needed more memory (163 atoms): 921 s on 16 vCPUs (Intel Xeon).", "rev-vdW-DF2 single point on a slab in our DFT code, with a search for lower electronic states (163 atoms): 520 s on 32 vCPUs (AMD EPYC).", "rev-vdW-DF2 force constants of an adsorbate by finite differences in our DFT code, 7 runs (163 atoms): 1,129 to 3,089 s each on 16 vCPUs (AMD EPYC, Intel Xeon)."]}